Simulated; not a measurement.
{"material": "amorphous Si₀.₆Sc₀.₄O₁.₈ on Ge", "family": "amorphous insulators on silicon, germanium and other cubic channels", "design": {"channel": "Ge", "host": "Si", "guest": "Sc", "share": 0.4, "nitrogen": 0}, "what": "one cell of amorphous Si₀.₆Sc₀.₄O₁.₈", "formula": "Sc16O72Si24", "method": "Quenched from the melt with the learned potential PET-MAD, which also gave the vibrations, and relaxed with its cell in r²SCAN (our DFT code). The gap with vibrations is from one snapshot, so its difference from the gap at rest is noisy. A gap is at Γ. It passes over one filled level for every 20 anions, and up to as many empty ones that are spread over fewer than ten atoms. The optical permittivity is from r²SCAN in VASP.", "check_against_measurements": {"summary": "This method failed its check, against internal photoemission from one group on 12 channels and photoemission from seven groups on silicon. Between channels, a change in the insulator's conduction edge over the channel's valence edge was 0.68 eV off (root mean square), where 0.5 was allowed and predicting no change gives 0.70. A change of insulator was 0.69 eV off for electrons, against 0.64, and 0.87 for holes, against 0.92. Without silica, both were about twice as far off as predicting no change. Against internal photoemission, the conduction edges of insulators other than silica lay 0.5 eV too low on silicon, on average, and 0.5 eV too high on germanium. Barriers for holes were 0.7 eV too high on average, and Al₂O₃'s and HfO₂'s on silicon 0.9 to 2.3 eV too high. Nine of the alloy channels weren't compared, SiGe among them. The channel's gap, which the barrier for electrons subtracts, is unchecked, as are the density, the permittivity and the bonds.", "properties": {}}, "caveats": ["By our own rule, a cell is partly crystallised if its cations' strongest Bragg peak is over half a perfect crystal's. Glassy ones have 0.15 to 0.4 of it, and some lie between.", "The hybrid's gaps of these glasses can miss those of real films by about 2 eV either way. Silica's is 9.9 eV against a measured 8.9 (Afanas'ev and Stesmans, 2000)."], "quench_ps": 14.1, "partly_crystallised": false, "density_g_cm3": 2.664, "optical_permittivity_zz": 2.691, "gap_ev": {"r2scan": 5.076, "hse06": 6.209, "dielectric_dependent_pbe0": 8.236, "dielectric_dependent_pbe0_with_vibrations": 7.659}, "cations": {"Sc": {"anions_around": 5.75, "median_bond_angstrom": 2.143}, "Si": {"anions_around": 4.0, "median_bond_angstrom": 1.62}}, "largest_force_left_ev_angstrom": 0.024, "structure_from_learned_potential": {"lattice_angstrom": [[11.708, 0.0, 0.0], [0.0, 11.708, 0.0], [0.0, 0.0, 11.708]], "sites_fractional": [["Sc", 0.2928, 0.9691, 0.4029], ["O", 0.7217, 0.3795, 0.5329], ["Si", 0.4719, 0.3231, 0.1268], ["O", 0.4452, 0.4565, 0.0835], ["Si", 0.5292, 0.5661, 0.104], ["Sc", 0.682, 0.8484, 0.7665], ["Sc", 0.8838, 0.9765, 0.2363], ["O", 0.8858, 0.3431, 0.7164], ["O", 0.5341, 0.5933, 0.2418], ["O", 0.9053, 0.6222, 0.1063], ["O", 0.4591, 0.3539, 0.4974], ["Si", 0.9751, 0.1884, 0.1473], ["Si", 0.6841, 0.0805, 0.8564], ["O", 0.6202, 0.5493, 0.4418], ["O", 0.0356, 0.4348, 0.8373], ["O", 0.2354, 0.846, 0.3111], ["O", 0.1898, 0.8784, 0.7671], ["Si", 0.0134, 0.3954, 0.7049], ["O", 0.8932, 0.2851, 0.0934], ["Sc", 0.1356, 0.2077, 0.3319], ["O", 0.9376, 0.0696, 0.0893], ["O", 0.3263, 0.2429, 0.6449], ["Sc", 0.9976, 0.9318, 0.0044], ["Si", 0.5047, 0.8483, 0.5088], ["O", 0.1298, 0.6381, 0.7845], ["O", 0.613, 0.9161, 0.0695], ["O", 0.5522, 0.2151, 0.6461], ["O", 0.1641, 0.0966, 0.7144], ["O", 0.5041, 0.6216, 0.8271], ["O", 0.8289, 0.1645, 0.5533], ["Si", 0.733, 0.8747, 0.0114], ["Si", 0.4488, 0.3076, 0.6284], ["O", 0.0126, 0.8871, 0.2766], ["O", 0.9534, 0.148, 0.2862], ["O", 0.8126, 0.803, 0.4764], ["Si", 0.856, 0.7251, 0.5796], ["Sc", 0.7483, 0.2484, 0.6597], ["O", 0.8077, 0.4366, 0.9555], ["Si", 0.1307, 0.8374, 0.2233], ["O", 0.0533, 0.4912, 0.2113], ["O", 0.7224, 0.7627, 0.9297], ["O", 0.9961, 0.7166, 0.5839], ["Si", 0.193, 0.209, 0.6232], ["Sc", 0.8596, 0.2397, 0.4101], ["O", 0.4876, 0.6812, 0.0416], ["O", 0.6595, 0.5428, 0.0667], ["Sc", 0.3592, 0.4193, 0.3703], ["Si", 0.3354, 0.6529, 0.5211], ["Si", 0.5088, 0.9568, 0.9829], ["Si", 0.4968, 0.5443, 0.7128], ["O", 0.9923, 0.3482, 0.3814], ["Sc", 0.2609, 0.1047, 0.1061], ["O", 0.0767, 0.8006, 0.9433], ["O", 0.7437, 0.9237, 0.305], ["Si", 0.0392, 0.6007, 0.1261], ["Si", 0.6551, 0.5789, 0.3074], ["Sc", 0.8921, 0.3048, 0.9009], ["O", 0.3446, 0.575, 0.4105], ["Si", 0.7228, 0.8083, 0.3708], ["O", 0.0708, 0.5651, 0.4181], ["O", 0.7562, 0.9706, 0.9071], ["O", 0.3845, 0.781, 0.4983], ["O", 0.3818, 0.9718, 0.0298], ["O", 0.1569, 0.9205, 0.111], ["O", 0.7164, 0.2309, 0.3311], ["O", 0.0984, 0.5609, 0.0063], ["O", 0.6021, 0.296, 0.0905], ["O", 0.4744, 0.3417, 0.2693], ["O", 0.8103, 0.5953, 0.5595], ["O", 0.11, 0.3068, 0.6655], ["O", 0.4145, 0.6053, 0.6238], ["O", 0.0233, 0.2046, 0.8667], ["O", 0.3221, 0.7395, 0.909], ["O", 0.3708, 0.0056, 0.7191], ["Si", 0.0742, 0.451, 0.3399], ["O", 0.8221, 0.7859, 0.6984], ["O", 0.7501, 0.1993, 0.8441], ["Si", 0.699, 0.5155, 0.553], ["Si", 0.4539, 0.7191, 0.9136], ["O", 0.1101, 0.7067, 0.1805], ["O", 0.7364, 0.6891, 0.2986], ["O", 0.2564, 0.0939, 0.2849], ["O", 0.2193, 0.9517, 0.5512], ["O", 0.9938, 0.9808, 0.8338], ["O", 0.6644, 0.0267, 0.7284], ["O", 0.9316, 0.6376, 0.861], ["O", 0.8459, 0.8741, 0.0878], ["O", 0.5638, 0.8546, 0.6344], ["O", 0.5923, 0.7986, 0.417], ["O", 0.1733, 0.0524, 0.9422], ["Sc", 0.8047, 0.6079, 0.976], ["Si", 0.0791, 0.6074, 0.5493], ["O", 0.5595, 0.0723, 0.9193], ["O", 0.1975, 0.3781, 0.3425], ["O", 0.1712, 0.1738, 0.4945], ["O", 0.1122, 0.2091, 0.1495], ["Sc", 0.6154, 0.3433, 0.3778], ["O", 0.5159, 0.848, 0.8855], ["Sc", 0.5113, 0.0413, 0.6434], ["Sc", 0.7405, 0.3857, 0.109], ["Si", 0.2438, 0.9696, 0.6823], ["Sc", 0.0387, 0.7802, 0.7807], ["O", 0.7125, 0.4565, 0.274], ["O", 0.2057, 0.6567, 0.5669], ["O", 0.0287, 0.5008, 0.6198], ["O", 0.3739, 0.2315, 0.0962], ["Sc", 0.2347, 0.8731, 0.9473], ["O", 0.4643, 0.9806, 0.4833], ["O", 0.4585, 0.4107, 0.7226], ["Si", 0.0831, 0.0868, 0.8418], ["Si", 0.054, 0.5704, 0.876], ["O", 0.6286, 0.5412, 0.6685]]}, "structure_after_r2scan": {"lattice_angstrom": [[11.442, -0.327, -0.133], [-0.327, 11.751, 0.05], [-0.133, 0.05, 11.809]], "sites_fractional": [["Sc", 0.301, 0.9646, 0.404], ["O", 0.7108, 0.3844, 0.5443], ["Si", 0.485, 0.3087, 0.1326], ["O", 0.4473, 0.4352, 0.081], ["Si", 0.5269, 0.5519, 0.1023], ["Sc", 0.6878, 0.8502, 0.7664], ["Sc", 0.889, 0.9718, 0.2315], ["O", 0.8854, 0.3465, 0.7249], ["O", 0.5237, 0.5713, 0.2426], ["O", 0.9017, 0.5858, 0.1115], ["O", 0.4606, 0.3628, 0.4889], ["Si", 0.9813, 0.1874, 0.1471], ["Si", 0.6888, 0.0769, 0.865], ["O", 0.6113, 0.5505, 0.4429], ["O", 0.0443, 0.4427, 0.8392], ["O", 0.2422, 0.845, 0.3053], ["O", 0.1837, 0.8858, 0.7617], ["Si", 0.0163, 0.4008, 0.709], ["O", 0.9069, 0.289, 0.0955], ["Sc", 0.1481, 0.2098, 0.3307], ["O", 0.9341, 0.0712, 0.0856], ["O", 0.3134, 0.2367, 0.611], ["Sc", 0.997, 0.9404, 0.9968], ["Si", 0.5087, 0.8544, 0.5108], ["O", 0.1257, 0.6523, 0.7821], ["O", 0.6137, 0.9001, 0.0706], ["O", 0.543, 0.2206, 0.6421], ["O", 0.1582, 0.1033, 0.7126], ["O", 0.4844, 0.6142, 0.8252], ["O", 0.8261, 0.1689, 0.5663], ["Si", 0.7333, 0.8641, 0.0114], ["Si", 0.4395, 0.3093, 0.6141], ["O", 0.0165, 0.888, 0.2848], ["O", 0.9623, 0.1406, 0.2824], ["O", 0.8107, 0.809, 0.4743], ["Si", 0.8555, 0.7308, 0.5755], ["Sc", 0.7448, 0.2523, 0.6653], ["O", 0.8028, 0.4323, 0.9558], ["Si", 0.1286, 0.8407, 0.2233], ["O", 0.0839, 0.4939, 0.2095], ["O", 0.722, 0.7568, 0.9245], ["O", 0.9972, 0.7194, 0.5746], ["Si", 0.1723, 0.2127, 0.6138], ["Sc", 0.8848, 0.2198, 0.4197], ["O", 0.4813, 0.6629, 0.0388], ["O", 0.6626, 0.5426, 0.0758], ["Sc", 0.3831, 0.4437, 0.3549], ["Si", 0.3327, 0.66, 0.5163], ["Si", 0.5088, 0.9442, 0.9846], ["Si", 0.4855, 0.5434, 0.7086], ["O", 0.9966, 0.3476, 0.3655], ["Sc", 0.2607, 0.0945, 0.1112], ["O", 0.0658, 0.8077, 0.9381], ["O", 0.7429, 0.9259, 0.3007], ["Si", 0.0426, 0.5951, 0.1259], ["Si", 0.6513, 0.5742, 0.3107], ["Sc", 0.8973, 0.3086, 0.9072], ["O", 0.339, 0.5899, 0.4034], ["Si", 0.7178, 0.8112, 0.3682], ["O", 0.0693, 0.5619, 0.4168], ["O", 0.7591, 0.9657, 0.912], ["O", 0.3785, 0.7933, 0.5007], ["O", 0.3804, 0.9588, 0.0295], ["O", 0.1532, 0.9261, 0.1117], ["O", 0.7365, 0.2295, 0.3435], ["O", 0.1018, 0.5726, 0.005], ["O", 0.6205, 0.295, 0.104], ["O", 0.4816, 0.3288, 0.2719], ["O", 0.8041, 0.6012, 0.5597], ["O", 0.1143, 0.3171, 0.6709], ["O", 0.4172, 0.611, 0.6136], ["O", 0.0274, 0.2101, 0.8677], ["O", 0.3099, 0.7338, 0.9164], ["O", 0.3716, 0.0161, 0.7263], ["Si", 0.0888, 0.4515, 0.3386], ["O", 0.8314, 0.7909, 0.6956], ["O", 0.7544, 0.1988, 0.8531], ["Si", 0.6882, 0.5178, 0.5573], ["Si", 0.4428, 0.7087, 0.9144], ["O", 0.0968, 0.714, 0.1761], ["O", 0.7253, 0.6935, 0.2963], ["O", 0.2617, 0.0932, 0.2956], ["O", 0.223, 0.9747, 0.5491], ["O", 0.9844, 0.987, 0.8275], ["O", 0.6654, 0.029, 0.7361], ["O", 0.9272, 0.6335, 0.8603], ["O", 0.8499, 0.8634, 0.088], ["O", 0.5684, 0.8547, 0.636], ["O", 0.5864, 0.8016, 0.4168], ["O", 0.1684, 0.0517, 0.9402], ["Sc", 0.8018, 0.601, 0.9735], ["Si", 0.0746, 0.6087, 0.5455], ["O", 0.5641, 0.0631, 0.9281], ["O", 0.2139, 0.383, 0.3507], ["O", 0.1121, 0.1797, 0.4952], ["O", 0.1234, 0.2059, 0.1505], ["Sc", 0.6277, 0.332, 0.382], ["O", 0.5111, 0.8388, 0.8863], ["Sc", 0.5131, 0.0466, 0.6465], ["Sc", 0.7616, 0.3951, 0.1207], ["Si", 0.2407, 0.9825, 0.682], ["Sc", 0.0263, 0.7846, 0.7755], ["O", 0.7171, 0.4594, 0.2844], ["O", 0.205, 0.659, 0.5683], ["O", 0.0224, 0.5038, 0.62], ["O", 0.3889, 0.2098, 0.0976], ["Sc", 0.2324, 0.8722, 0.9419], ["O", 0.4764, 0.9871, 0.4857], ["O", 0.4391, 0.4095, 0.7103], ["Si", 0.0801, 0.0936, 0.8388], ["Si", 0.0558, 0.5789, 0.8752], ["O", 0.6223, 0.5455, 0.6728]]}, "run_times": ["r²SCAN and HSE06 on the channel's crystal in our DFT code (8 atoms): 44 s on 16 vCPUs (Intel Xeon).", "melt, quench and vibrations of the glass with PET-MAD, 6 runs (112 atoms): 978 to 3,005 s each on 4 vCPUs (AMD EPYC, Intel Xeon).", "r²SCAN relaxation of the glass in our DFT code, 6 runs (112 atoms): 117 to 459 s each on 16 vCPUs (AMD EPYC).", "levels of the glass in our DFT code, once with HSE06 and twice with dielectric-dependent PBE0, 6 runs (112 atoms): 226 to 379 s each on 16 vCPUs (AMD EPYC, Intel Xeon).", "melt and quench of the insulator on the channel with PET-MAD, 10 runs (244 atoms): 617 to 1,587 s each on 16 vCPUs (AMD EPYC, Intel Xeon).", "r²SCAN relaxation of the stack in our DFT code, 10 runs (244 atoms): 232 to 1,167 s each on 16 vCPUs (AMD EPYC, Intel Xeon)."]}